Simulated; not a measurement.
{"formula": "Mg2TeSe", "space_group": "Cm", "property": "point defect", "of": {"defect": "N on Se's site", "site": ["Se", "2a", 0.1814, 0, 0.0488]}, "method": {"name": "r²SCAN+rVV10 supercell at one k-point, searched from several starting structures in PBEsol, corrected for its size, and set against HSE06's band edges", "program": "VASP 6.6.1, with our DFT code for the band edges and the permittivity, and pydefect 0.10.1 for the correction", "known_error": "Twenty-four acceptors' levels were 0.26 eV from measured ones on average, and mostly too deep, and localised holes were up to 0.8 eV too deep; formation energies were 0.5 eV off for Schottky and Frenkel pairs, nearly all in halides, and a like calculation of neutral oxygen vacancies was 0.8 eV off."}, "notes": ["The remaining notes are on the crystal's structure and ground state.", "The gap in r²SCAN+rVV10 is typically 20 to 30% too narrow, by our tests.", "With spin–orbit coupling a gap in r²SCAN+rVV10 is usually too narrow, so it needn't be nearer the real one than the gap without."], "caution": "Some of these results are doubtful; see the notes after them.", "structure": {"cell": {"a": 14.476, "b": 4.377, "c": 7.567, "beta": 100.3}, "sites": [["Mg", "2a", 0, 0, 0], ["Mg", "2a", 0.2345, 0, 0.7426], ["Mg", "2a", 0.4795, 0, 0.4596], ["Mg", "2a", 0.7451, 0, 0.2121], ["Te", "2a", 0.4294, 0, 0.7971], ["Te", "2a", 0.6741, 0, 0.5307], ["Se", "2a", 0.1814, 0, 0.0488], ["Se", "2a", 0.9257, 0, 0.2862]], "relaxed_in": "r²SCAN+rVV10", "starting_structure": "a calculated one from the Alexandria database"}, "values": {"host_band_gap_eV": 3.01, "stable_charges": [0, -1], "further_charges_may_be_stable": true, "transition_levels": [{"charges": "0/-1", "above_valence_band_eV": 0.53, "below_conduction_band_eV": 2.48, "kind": "hole localised at the defect"}], "formation_energy_with_fermi_level_at_valence_band_top_eV": {"0": 2.14, "-1": 2.67}, "formation_energy_with_fermi_level_in_mid_gap_eV": 1.16, "growth_for_these_energies": {"favours_the_defect": "most", "chemical_potentials_from_elements_at_0_K_eV": {"N": -1.03, "Se": -2.03}, "in_equilibrium_with": ["the phases into which the crystal would decompose, in its place", "N₂ gas at 1000 K and 1 bar", "solid MgSe from the Materials Project", "solid Mg₃N₂ from the Materials Project"]}, "unpaired_electrons": {"0": 1, "-1": 0}, "capture_of_a_carrier": {"charge_before": 0, "captures": "electron", "zero_phonon_line_eV": 2.48, "relaxation_energy_eV": 0.69, "mean_phonon_energy_meV": 21, "huang_rhys_factor": 32.4, "classical_barrier_to_nonradiative_capture_eV": 1.15, "emission_peak_if_radiative_eV": 1.79, "emission_width_at_300_K_eV": 0.46}}, "ground_state": {"method": "r²SCAN+rVV10", "program": "our DFT code", "energy_above_hull_meV_per_atom": 26, "magnetic_order": "none"}, "notes_on_the_results": {"notes": ["Charges from +1 to −1 were calculated, in a supercell of 48 atoms whose images lie 11.5 Å apart. There, at one mean-value k-point, away from Γ, VASP relaxed nine defect structures with PBEsol, and then, with r²SCAN+rVV10, the best at each charge that the defect held. A relaxation stops, often at its first step in the second functional, once it is predicted to gain under 4 meV more in the first or 8 meV in the second, and that gain is counted. One that runs out of steps may have up to 50 meV left. The size correction (after Kumagai and Oba) uses a static permittivity of 7.0 to 7.1 by axis. Of two sites it is on the one that is lowest at a charge of −1, by 0.01 eV in PBEsol. Its other charges were started only there, and on another site its levels may differ.", "Aligned by the mean electrostatic potential, HSE06's valence-band top lies 0.29 eV below r²SCAN+rVV10's, and its conduction-band bottom 0.01 eV above r²SCAN+rVV10's, whose gap is 2.72 eV with the supercell's settings. These values leave out spin–orbit coupling, which narrows the ground state's gap by 0.10 eV. Unless it is said below, a deep level stays put while those edges move, so its depth changes by that edge's shift.", "At the level (0/−1) the hole is localised on a single Te (one with 4 Mg neighbours). Its energy is taken from the orbital that it empties, in the distorted cell with that orbital filled, since r²SCAN would spread it out, and moves with the valence-band top from r²SCAN to HSE06. It isn't known whether the defect can turn positive, since no starting structure put a second hole into the first one's distortion.", "At a charge of −1, it has 4 Mg at 2.04 Å, where Se had 4 Mg at 2.57 to 2.60 Å. At a charge of 0 the defect has the localised hole. 58% of its orbital is on one Te, with 20% on another Te nearby. The first Te's 4 bonds to Mg, of 2.77 to 2.89 Å, lengthen by between 0.03 and 0.62 Å. The Te moves 0.43 Å relative to those neighbours.", "These energies put the crystal 26 meV per atom above its competing phases of other formulas, which is within the functional's error, so it is taken as level with them, which narrows the chemical potentials' range or fixes them.", "At a charge of 0 the defect can capture an electron from the conduction-band bottom, which frees 2.48 eV. The atoms then move, by 5.5 amu^½ Å in mass-weighted distance, and give 0.69 eV to phonons, so the emission peaks at 1.79 eV. Of that relaxation, 0.11 eV is the correction for the cell's size, mostly for the ions' polarisation beyond it. The motion and its forces are only those within the cell. By the forces that set off that motion, the phonons' mean energy is 21 meV, and so the Huang–Rhys factor is 32. That makes the band 0.29 eV wide at half its height in the cold, and 0.46 eV at 300 K. The two states' parabolas cross 1.2 eV up, which is the classical barrier to capture without light. Any error in HSE06's gap passes into these energies. Stiff modes rule the phonons' mean energy, so the Huang–Rhys factor is a lower bound. In our tests in GaN, this method's emission peaks were 0.15 to 0.9 eV too low.", "N₂ is taken as no richer than at 1000 K and 1 bar, and all else is at 0 K. With the Fermi level less than 0.34 eV below the conduction-band bottom its energy is below zero, so it would form until it had pushed the Fermi level back.", "Only the nearest neighbours are listed, so longer bonds may be left out. HSE06 often makes so wide a gap too narrow, by a few tenths of an eV or, in the widest, by over 2 eV, so levels may lie further from one edge or both than is given, and one just inside the true gap may be missed. The edges' error also passes into the formation energies of charged states, and of those with a shallow or localised carrier.", "Another form of this crystal is 3 meV per atom lower, so this one may be unstable to a distortion that this supercell can't hold."]}, "run_times": {"this_property": ["Our DFT code, r²SCAN single point, 2 runs (8 atoms): 9 s (48 k-points) and 21 s (160 k-points) on 4 vCPUs (AMD EPYC).", "Our DFT code, r²SCAN single point with band energies, 3 runs (8 atoms, 48 k-points): from 12 s (bands at 16 k-points) to 26 s (bands at 97 k-points) on 4 vCPUs (AMD EPYC), summing to 50 s.", "Our DFT code, HSE06 single point with band energies (8 atoms, 48 k-points, bands at 1 k-point): 46 s on 16 vCPUs (AMD EPYC).", "Our DFT code, r²SCAN single point with band energies (8 atoms, 80 k-points, bands at 4 k-points): 24 s on 4 vCPUs (Intel Xeon).", "Our DFT code, r²SCAN DFPT Γ-point phonons, permittivity and Born charges with their ground state (8 atoms, 72 k-points, further k-points of its own for the field's response): 55 s on 16 vCPUs (Intel Xeon).", "pydefect, finite-size charge corrections, 20 runs: 1 to 5 s each on 4 vCPUs, summing to 43 s.", "Its runs, timed or not, include those on the perfect crystal, and any on an element, but not those behind its hull of competing phases."]}}